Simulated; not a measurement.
{"formula": "BaInCr2O8", "space_group": "P-3", "property": "phonon spectrum", "method": {"name": "harmonic phonons by finite displacements in r²SCAN+U", "program": "Our DFT code for the forces and phonopy 4.13 for the interpolation, with our own scripts for the force constants and sums", "known_error": "In our tests of r²SCAN, 11 of 136 crystals with a measured structure had an imaginary mode, and in 7 crystals whose lowest mode was at 20i to 73i cm⁻¹, VASP's lay within 9 cm⁻¹ of it."}, "notes": ["The force constants are from frozen waves at 8 distinct wavevectors, on a superlattice that is at least 10 Å across.", "Its magnetic state has less symmetry than its space group, as has any distortion that comes with it, which can split modes, and where it makes two kinds of one named point, the softer is listed.", "The electrons are smeared by 0.15 eV, which weakens any anomaly that comes from the Fermi surface.", "The zone's boundary is listed only where a wave doubles the cell.", "r²SCAN can invent an imaginary mode in a magnetic metal: in our test it gave a stable ferromagnet (hcp Co) a large one, in two programs.", "The k-points can move a metal's low modes far: in our tests a denser mesh raised one by half in one metal, and made a large imaginary one real in another.", "The spectrum is that of this magnetic state, and weak moments that the real metal lacks could hide an instability.", "The dispersion's lines are in the reciprocal axes of the conventional cell, and run from Γ up to the wave that doubles the primitive cell. A point with * is interpolated, which is least sure for the lowest branches, and can make a real mode imaginary. The moments make some equivalent directions unlike. Each line is only one of those, and its indices don't say which.", "A negative frequency is an imaginary one.", "The remaining notes are on the crystal's structure and ground state.", "r²SCAN+U can choose the wrong magnetic order, or give one to a crystal that really has none."], "caution": "Some of these results are doubtful; see the notes after them.", "structure": {"cell": {"a": 5.291, "c": 7.578}, "sites": [["Ba", "1a", 0, 0, 0], ["In", "1b", 0, 0, 0.5], ["Cr", "2d", "1/3", "2/3", 0.2524], ["O", "2d", "1/3", "2/3", 0.037], ["O", "6g", 0.0699, 0.3371, 0.318]], "relaxed_in": "r²SCAN+U (U = 1 eV on Cr)", "starting_structure": "a calculated one from the Alexandria database"}, "values": {"has_imaginary_modes": true, "most_imaginary_frequency_cm-1": -91, "most_imaginary_at": "L", "highest_frequency_cm-1": 974, "optical_frequencies_at_gamma_cm-1": [36, 55, 71, 76, 91, 94, 113, 136, 139, 175, 187, 187, 199, 263, 286, 323, 327, 334, 347, 362, 379, 404, 418, 421, 435, 621, 796, 825, 832, 846, 896, 912, 951], "frequencies_at_zone_boundary_cm-1": {"L": [-91, -62, 29, 56, 78, 85, 90, 109, 114, 136, 146, 151, 178, 198, 205, 205, 222, 232, 302, 312, 319, 320, 365, 368, 393, 418, 441, 446, 501, 627, 799, 840, 894, 898, 910, 973], "M": [-82, 42, 50, 62, 69, 80, 92, 105, 122, 139, 144, 147, 185, 188, 200, 201, 214, 250, 300, 319, 320, 331, 357, 374, 398, 416, 419, 431, 527, 652, 816, 843, 889, 902, 914, 968], "A": [-11, 41, 52, 60, 64, 80, 83, 92, 113, 123, 132, 139, 141, 151, 209, 221, 255, 289, 323, 329, 339, 344, 358, 369, 397, 410, 427, 441, 759, 787, 798, 826, 836, 854, 942, 945]}, "dispersion_cm-1": {"(ζ, 0, 0)": {"ζ = 0": [0, 0, 0, 36, 55, 71, 76, 91, 94, 113, 136, 139, 175, 187, 187, 199, 263, 286, 323, 327, 334, 347, 362, 379, 404, 418, 421, 435, 621, 796, 825, 832, 846, 896, 912, 951], "ζ = 1/4*": [-4, 31, 45, 54, 62, 73, 83, 86, 105, 120, 132, 139, 164, 185, 189, 210, 259, 270, 319, 321, 333, 344, 357, 371, 399, 413, 425, 435, 554, 727, 827, 835, 858, 896, 936, 950], "ζ = 1/2": [-69, 34, 49, 61, 72, 79, 98, 102, 108, 133, 134, 160, 175, 199, 201, 213, 216, 261, 307, 312, 335, 335, 355, 361, 381, 424, 427, 435, 501, 638, 830, 855, 873, 904, 917, 963]}, "(ζ, ζ, 0)": {"ζ = 0": [0, 0, 0, 36, 55, 71, 76, 91, 94, 113, 136, 139, 175, 187, 187, 199, 263, 286, 323, 327, 334, 347, 362, 379, 404, 418, 421, 435, 621, 796, 825, 832, 846, 896, 912, 951], "ζ = 1/3*": [-73, -62, 32, 54, 70, 81, 105, 107, 114, 128, 134, 149, 178, 187, 191, 219, 224, 239, 313, 319, 322, 339, 354, 356, 410, 419, 423, 434, 525, 566, 836, 845, 881, 906, 914, 968], "ζ = 11/24*": [-81, -53, 41, 52, 67, 79, 89, 95, 115, 123, 133, 153, 163, 195, 199, 213, 228, 243, 299, 312, 315, 323, 358, 371, 395, 419, 437, 442, 474, 642, 805, 840, 882, 892, 928, 972], "ζ = 1/2": [-81, -48, 37, 54, 68, 78, 85, 99, 113, 123, 133, 155, 158, 197, 202, 210, 227, 245, 296, 311, 313, 323, 359, 371, 392, 419, 440, 442, 471, 651, 800, 839, 882, 892, 929, 972]}, "(0, 0, ζ)": {"ζ = 0": [0, 0, 0, 36, 55, 71, 76, 91, 94, 113, 136, 139, 175, 187, 187, 199, 263, 286, 323, 327, 334, 347, 362, 379, 404, 418, 421, 435, 621, 796, 825, 832, 846, 896, 912, 951], "ζ = 1/4*": [18, 28, 45, 47, 58, 74, 79, 89, 104, 114, 135, 137, 158, 167, 202, 213, 259, 287, 323, 328, 336, 346, 360, 374, 400, 413, 425, 439, 674, 795, 825, 831, 844, 866, 930, 949], "ζ = 1/2": [-11, 41, 52, 60, 64, 80, 83, 92, 113, 123, 132, 139, 141, 151, 209, 221, 255, 289, 323, 329, 339, 344, 358, 369, 397, 410, 427, 441, 759, 787, 798, 826, 836, 854, 942, 945]}}, "density_of_states": {"bin_width_cm-1": 50, "percent_of_modes": [5, 12, 11, 9, 6, 3, 11, 7, 10, 0, 1, 1, 1, 1, 0, 1, 5, 5, 4, 2], "percent_imaginary": 4.6}, "mean_frequency_cm-1": null, "zero_point_energy_meV_per_atom": null, "vibrational_entropy_J_per_K_mol_atoms": null, "isochoric_heat_capacity_J_per_K_mol_atoms": null}, "ground_state": {"method": "r²SCAN+U", "program": "our DFT code", "energy_above_hull_meV_per_atom": 86, "magnetic_order": "ferromagnetic"}, "notes_on_the_results": {"notes": ["The imaginary modes weren't calculated again with more k-points, although too few can make one where the bands are steep.", "There are imaginary modes at 7 of the 8 wavevectors that were calculated. The lowest calculated mode is 91i cm⁻¹ at L. It has 79% of its kinetic energy on Ba and 17% on O, and moves the atoms mostly perpendicular to c. Ba moves furthest. So the crystal, as calculated, would distort at 0 K, unless zero-point motion prevents it. Heat can make such a structure stable, which harmonic phonons can't show.", "The sums over the modes don't count as values, since they need every mode to be real. With every imaginary mode, which is 4.6% of all, taken as a real one of the same size, the sums over the zone give a mean frequency of 348 cm⁻¹, a zero-point energy of 64.7 meV per atom, and at 298 K an entropy of 25.6 and a heat capacity of 19.1 J/(K·mol of atoms). The lowest gap in the spectrum runs from 289 to 296 cm⁻¹.", "It's calculated as a metal, without LO–TO splitting, so if the real crystal has a gap, the top of each band of modes may be too low.", "The forces are those of its calculated ferromagnetic order at 0 K.", "The remaining notes are on the crystal's structure and ground state.", "In its magnetic order, a distortion strains the crystal by up to 0.9% and shifts atoms by up to 0.09 Å, which is averaged out in the structure that is given.", "The ground state's Fermi level lies about 0.3 eV above a gap of about 2.4 eV, with 1 electron between them for every 12 atoms.", "The crystal comes out as a metal with its U, which suits insulators: a U favours moments, and an order of charges or orbitals that would open a gap can be missed."]}, "run_times": {"this_property": ["Our DFT code, r²SCAN+U single point, 178 runs (spin-polarised): from 51 s (12 atoms, 384 k-points) to 7.3 min (24 atoms, 192 k-points) on 16 vCPUs, summing to 9.6 h.", "phonopy, phonon spectrum and thermal properties from given force constants (12 atoms): 3 s on 4 vCPUs (Intel Xeon).", "phonopy, phonon density of states from given force constants (12 atoms): 2 s on 4 vCPUs (Intel Xeon).", "phonopy, phonon dispersion from given force constants (12 atoms): 2 s on 4 vCPUs (Intel Xeon).", "Together these used 153 vCPU-hours."]}}